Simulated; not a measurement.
{"formula": "C18H17FN2O", "space_group": "P-1", "property": "electric field gradients and quadrupole couplings", "method": {"name": "r²SCAN+rVV10", "program": "dft", "known_error": "In our tests on 74 crystals, 83 quadrupole couplings of various elements lay typically 10% from the measured ones, and within 25% four times in five, though small ones can be far off."}, "notes": ["The gradients are for atoms at rest. Vzz is the tensor's principal value of largest size. A coupling is the size of eQVzz/h, for the isotope's tabulated quadrupole moment Q (Stone, IAEA, INDC(NDS)-0833, 2021). A site's number counts its element's sites in the structure's order.", "Our tests had no ²H, and no ¹⁴N in a molecule. Where water or a CH₃, NH₃ or NH₄ group turns, a measured coupling is an average, and can be far smaller.", "The remaining notes are on the crystal's structure and ground state.", "In a crystal of molecules, the gap in r²SCAN+rVV10 was typically 35 to 45% narrower than by G₀W₀ in our tests."], "caution": "Some of these results are doubtful; see the notes after them.", "structure": {"cell": {"a": 7.626, "b": 9.31, "c": 10.615, "alpha": 107.17, "beta": 87.83, "gamma": 91.67}, "sites": [["C", "2i", 0.0537, 0.1888, 0.1633], ["C", "2i", 0.0571, 0.097, 0.2458], ["C", "2i", 0.1451, 0.7613, 0.2054], ["C", "2i", 0.1998, 0.2789, 0.1517], ["C", "2i", 0.217, 0.3054, 0.61], ["C", "2i", 0.209, 0.0941, 0.3137], ["C", "2i", 0.1903, 0.8394, 0.3436], ["C", "2i", 0.2303, 0.4371, 0.7138], ["C", "2i", 0.2372, 0.8915, 0.8955], ["C", "2i", 0.2305, 0.784, 0.4452], ["C", "2i", 0.228, 0.6256, 0.4485], ["C", "2i", 0.2657, 0.0252, 0.5209], ["C", "2i", 0.29, 0.1719, 0.6177], ["C", "2i", 0.3176, 0.4339, 0.8247], ["C", "2i", 0.3486, 0.2749, 0.2216], ["C", "2i", 0.3561, 0.1817, 0.3025], ["C", "2i", 0.3802, 0.1752, 0.7313], ["C", "2i", 0.3947, 0.3056, 0.8354], ["H", "2i", 0.0564, 0.9688, 0.7393], ["H", "2i", 0.0077, 0.7738, 0.1851], ["H", "2i", 0.1446, 0.3063, 0.5246], ["H", "2i", 0.1706, 0.5403, 0.7112], ["H", "2i", 0.1692, 0.6416, 0.1839], ["H", "2i", 0.1936, 0.3498, 0.0874], ["H", "2i", 0.1379, 0.6116, 0.527], ["H", "2i", 0.2085, 1.0115, 0.9311], ["H", "2i", 0.186, 0.5479, 0.3557], ["H", "2i", 0.2246, 0.8031, 0.1356], ["H", "2i", 0.2842, 0.8629, 0.7927], ["H", "2i", 0.3364, 0.8655, 0.9561], ["H", "2i", 0.358, 0.5918, 0.4686], ["H", "2i", 0.4614, 0.3452, 0.2128], ["H", "2i", 0.4382, 0.0727, 0.7371], ["H", "2i", 0.4729, 0.1764, 0.3561], ["H", "2i", 0.464, 0.309, 0.9233], ["O", "2i", 0.0859, 0.8029, 0.909], ["N", "2i", 0.2135, 0.9946, 0.3927], ["N", "2i", 0.2761, 0.899, 0.5534], ["F", "2i", 0.3278, 0.5609, 0.9274]], "relaxed_in": "r²SCAN+rVV10", "starting_structure": "a measured one from the Crystallography Open Database"}, "values": {"sites": {"C1": {"Vzz_1e21_V_per_m2": -3.49, "asymmetry": 0.04}, "C2": {"Vzz_1e21_V_per_m2": 1.86, "asymmetry": 0.25}, "C3": {"Vzz_1e21_V_per_m2": 0.9, "asymmetry": 0.22}, "C4": {"Vzz_1e21_V_per_m2": 1.96, "asymmetry": 0.36}, "C5": {"Vzz_1e21_V_per_m2": 2.76, "asymmetry": 0.09}, "C6": {"Vzz_1e21_V_per_m2": -2.97, "asymmetry": 0.23}, "C7": {"Vzz_1e21_V_per_m2": -2.25, "asymmetry": 0.89}, "C8": {"Vzz_1e21_V_per_m2": 2.15, "asymmetry": 0.21}, "C9": {"Vzz_1e21_V_per_m2": 4.52, "asymmetry": 0.04}, "C10": {"Vzz_1e21_V_per_m2": -1.37, "asymmetry": 0.38}, "C11": {"Vzz_1e21_V_per_m2": 0.56, "asymmetry": 0.76}, "C12": {"Vzz_1e21_V_per_m2": -1.73, "asymmetry": 0.79}, "C13": {"Vzz_1e21_V_per_m2": 2.07, "asymmetry": 0.62}, "C14": {"Vzz_1e21_V_per_m2": -4.45, "asymmetry": 0.9}, "C15": {"Vzz_1e21_V_per_m2": 3.03, "asymmetry": 0.07}, "C16": {"Vzz_1e21_V_per_m2": 2.26, "asymmetry": 0.24}, "C17": {"Vzz_1e21_V_per_m2": 2.94, "asymmetry": 0.1}, "C18": {"Vzz_1e21_V_per_m2": 2.3, "asymmetry": 0.25}, "H1": {"Vzz_1e21_V_per_m2": 2.88, "asymmetry": 0.11, "isotope": "2H", "quadrupole_coupling_size_MHz": 0.199, "highest_NQR_line_MHz": 0.155}, "H2": {"Vzz_1e21_V_per_m2": 2.77, "asymmetry": 0.03, "isotope": "2H", "quadrupole_coupling_size_MHz": 0.191, "highest_NQR_line_MHz": 0.145}, "H3": {"Vzz_1e21_V_per_m2": 2.89, "asymmetry": 0.08, "isotope": "2H", "quadrupole_coupling_size_MHz": 0.2, "highest_NQR_line_MHz": 0.154}, "H4": {"Vzz_1e21_V_per_m2": 2.91, "asymmetry": 0.07, "isotope": "2H", "quadrupole_coupling_size_MHz": 0.201, "highest_NQR_line_MHz": 0.154}, "H5": {"Vzz_1e21_V_per_m2": 2.85, "asymmetry": 0.04, "isotope": "2H", "quadrupole_coupling_size_MHz": 0.197, "highest_NQR_line_MHz": 0.15}, "H6": {"Vzz_1e21_V_per_m2": 2.9, "asymmetry": 0.07, "isotope": "2H", "quadrupole_coupling_size_MHz": 0.2, "highest_NQR_line_MHz": 0.153}, "H7": {"Vzz_1e21_V_per_m2": 2.8, "asymmetry": 0.02, "isotope": "2H", "quadrupole_coupling_size_MHz": 0.193, "highest_NQR_line_MHz": 0.146}, "H8": {"Vzz_1e21_V_per_m2": 2.67, "asymmetry": 0.09, "isotope": "2H", "quadrupole_coupling_size_MHz": 0.184, "highest_NQR_line_MHz": 0.142}, "H9": {"Vzz_1e21_V_per_m2": 2.83, "asymmetry": 0.03, "isotope": "2H", "quadrupole_coupling_size_MHz": 0.196, "highest_NQR_line_MHz": 0.148}, "H10": {"Vzz_1e21_V_per_m2": 2.84, "asymmetry": 0.03, "isotope": "2H", "quadrupole_coupling_size_MHz": 0.196, "highest_NQR_line_MHz": 0.149}, "H11": {"Vzz_1e21_V_per_m2": 2.61, "asymmetry": 0.09, "isotope": "2H", "quadrupole_coupling_size_MHz": 0.18, "highest_NQR_line_MHz": 0.139}, "H12": {"Vzz_1e21_V_per_m2": 2.81, "asymmetry": 0.09, "isotope": "2H", "quadrupole_coupling_size_MHz": 0.194, "highest_NQR_line_MHz": 0.15}, "H13": {"Vzz_1e21_V_per_m2": 2.77, "asymmetry": 0.02, "isotope": "2H", "quadrupole_coupling_size_MHz": 0.192, "highest_NQR_line_MHz": 0.145}, "H14": {"Vzz_1e21_V_per_m2": 2.9, "asymmetry": 0.06, "isotope": "2H", "quadrupole_coupling_size_MHz": 0.2, "highest_NQR_line_MHz": 0.153}, "H15": {"Vzz_1e21_V_per_m2": 2.88, "asymmetry": 0.05, "isotope": "2H", "quadrupole_coupling_size_MHz": 0.199, "highest_NQR_line_MHz": 0.152}, "H16": {"Vzz_1e21_V_per_m2": 2.71, "asymmetry": 0.08, "isotope": "2H", "quadrupole_coupling_size_MHz": 0.187, "highest_NQR_line_MHz": 0.144}, "H17": {"Vzz_1e21_V_per_m2": 2.9, "asymmetry": 0.07, "isotope": "2H", "quadrupole_coupling_size_MHz": 0.2, "highest_NQR_line_MHz": 0.154}, "O": {"Vzz_1e21_V_per_m2": 17.3, "asymmetry": 0.69, "isotope": "17O", "quadrupole_coupling_size_MHz": 10.7, "highest_NQR_line_MHz": 2.99}, "N1": {"Vzz_1e21_V_per_m2": -6.35, "asymmetry": 0.14, "Vzz_axis": "at 86° to its shortest bond (to C)", "isotope": "14N", "quadrupole_coupling_size_MHz": 3.14, "highest_NQR_line_MHz": 2.47}, "N2": {"Vzz_1e21_V_per_m2": -7.53, "asymmetry": 0.1, "Vzz_axis": "at 54° to its shortest bond (to C)", "isotope": "14N", "quadrupole_coupling_size_MHz": 3.72, "highest_NQR_line_MHz": 2.88}, "F": {"Vzz_1e21_V_per_m2": 27.2, "asymmetry": 0.18}}}, "ground_state": {"method": "r²SCAN+rVV10", "program": "dft", "energy_above_hull_meV_per_atom": 213, "magnetic_order": "none"}, "notes_on_the_results": {"notes": ["By Löwdin's projections, N1's p orbital along the axis of Vzz holds 1.50 electrons, and the two across it 1.19 each on average; N2's p orbital along the axis of Vzz holds 1.57 electrons, and the two across it 1.18 each on average. These counts move charge from anions to cations, so they compare only between sites with like neighbours, and to about 0.03 electron. In our tests such counts followed large changes of a gradient, but not always those of about 10%.", "Where the asymmetry is near 1, Vzz's sign and axis say little.", "The remaining notes are on the crystal's structure and ground state.", "Its volume ends 8% smaller and its cell's a ends 6% shorter than in the measured structure from which it began. The calculation leaves out thermal and zero-point expansion."]}, "run_times": {"this_property": ["r²SCAN+rVV10 single point with electric field gradients (78 atoms, 60 k-points): 40 s on 16 vCPUs (AMD EPYC).", "r²SCAN+rVV10 single point (78 atoms, 60 k-points): 50 s on 16 vCPUs (AMD EPYC).", "Together these used 24 vCPU-minutes."]}}